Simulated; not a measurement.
{"formula": "FeTaTe3", "space_group": "P2_1/m", "property": "Raman spectrum", "method": {"name": "harmonic modes at Γ, from force constants by displacements in r²SCAN+rVV10", "program": "The DFT code, with our own scripts for the modes and their symmetries", "known_error": "In our tests on 11 magnets with a gap, ten of them with a U, half of 62 measured Raman lines were met within 1.2%, and nine in ten within 3.8%."}, "notes": ["Only a few kinds of bond are examined in naming a mode's motion, so it may also stretch others.", "Scattering by magnons is left out.", "The k-points can move a metal's low modes far: in our tests a denser mesh raised one by half in one metal, and made a large imaginary one real in another.", "The values leave out spin–orbit coupling.", "The remaining notes are on the crystal's structure and ground state.", "r²SCAN's large moments can open a gap in a chalcogenide or pnictide of Fe, Co or Ni that is really a metal, as FeSe is, though a real gap may also be over twice as wide.", "r²SCAN+rVV10 can choose the wrong magnetic order, or give one to a crystal that really has none."], "values": {"lines_allowed_by_symmetry": 15, "strongest_line_cm-1": null, "strongest_line_percent_of_area": null, "strongest_line_efficiency_1e-9_per_cm_per_sr": null, "total_efficiency_1e-9_per_cm_per_sr": null, "lines": [{"frequency_cm-1": 49, "symmetry": "Ag", "kinetic_energy_and_motion": "Te 58%, Ta 32%"}, {"frequency_cm-1": 53, "symmetry": "Bg", "kinetic_energy_and_motion": "Te 58%, Ta 30%"}, {"frequency_cm-1": 69, "symmetry": "Ag", "kinetic_energy_and_motion": "Te 67%, Ta 28%"}, {"frequency_cm-1": 81, "symmetry": "Bg", "kinetic_energy_and_motion": "Te 73%, Ta 19%"}, {"frequency_cm-1": 97, "symmetry": "Ag", "kinetic_energy_and_motion": "Te 74%, Ta 25%"}, {"frequency_cm-1": 102, "symmetry": "Bg", "kinetic_energy_and_motion": "Te 90%"}, {"frequency_cm-1": 109, "symmetry": "Ag", "kinetic_energy_and_motion": "Te 90%"}, {"frequency_cm-1": 119, "symmetry": "Bg", "kinetic_energy_and_motion": "Te 61%, Ta 39%"}, {"frequency_cm-1": 133, "symmetry": "Ag", "kinetic_energy_and_motion": "Te 95%"}, {"frequency_cm-1": 151, "symmetry": "Ag", "kinetic_energy_and_motion": "Te 61%, Ta 21%, Fe 17%"}, {"frequency_cm-1": 155, "symmetry": "Ag", "kinetic_energy_and_motion": "Te 73%, Ta 26%"}, {"frequency_cm-1": 184, "symmetry": "Ag", "kinetic_energy_and_motion": "Ta 51%, Te 42%"}, {"frequency_cm-1": 207, "symmetry": "Ag", "kinetic_energy_and_motion": "Fe 73%, Te 17%; stretches Fe–Te"}, {"frequency_cm-1": 209, "symmetry": "Bg", "kinetic_energy_and_motion": "Fe 81%, Te 18%; stretches Fe–Te"}, {"frequency_cm-1": 263, "symmetry": "Ag", "kinetic_energy_and_motion": "Fe 74%, Te 23%; stretches Fe–Te"}], "optical_modes_by_where_symmetry_allows_them": {"Raman": "10Ag + 5Bg", "infrared": "4Au + 8Bu"}}, "structure": {"cell": {"a": 7.625, "b": 3.692, "c": 10.415, "beta": 114.09}, "sites": [["Fe", "2e", 0.0342, 0.25, 0.402], ["Ta", "2e", 0.9607, 0.25, 0.8008], ["Te", "2e", 0.2285, 0.25, 0.6783], ["Te", "2e", 0.3239, 0.25, 0.3387], ["Te", "2e", 0.7865, 0.25, 0.0005]], "relaxed_in": "r²SCAN+rVV10", "starting_structure": "a calculated one from the Materials Project"}, "ground_state": {"method": "r²SCAN+rVV10", "program": "dft", "energy_above_hull_meV_per_atom": 0, "magnetic_order": "antiferromagnetic"}, "notes_on_the_results": {"notes": ["The lines' areas aren't calculated. The DFT code gives a magnet's only in a GGA, and in PBEsol without a U this one has no gap, or almost none.", "A separate calculation of its harmonic spectrum, by frozen waves, found no imaginary mode at its own wavevectors."]}, "run_times": {"this_property": ["r²SCAN+rVV10 finite-difference Γ-point phonons with their ground state (10 atoms, 320 k-points, spin-polarised): 58 min on 16 vCPUs (AMD EPYC).", "PBEsol single point (10 atoms, 36 k-points, spin-polarised): 15 s on 4 vCPUs (AMD EPYC).", "Together these used 15 vCPU-hours."]}}